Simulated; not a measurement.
{"formula": "Ta2Ni3S8", "space_group": "Pbam", "property": "point defect", "of": {"defect": "Tm on Ni's site", "site": ["Ni", "4g", 0.1484, 0.2681, 0]}, "method": {"name": "DD-RSH-CAM supercell at one k-point, with the atoms held where r²SCAN left them after a search in PBEsol, and corrected for its size, with the 4f electrons of Tm held in the core, as many as Tm³⁺ has", "program": "VASP 6.6.1, with our DFT code for the band gap and the permittivities, and pydefect 0.10.1 for the correction", "known_error": "This sort of defect wasn't checked systematically, but donors' levels deeper than 0.1 eV were 0.4 eV from measured ones on average, and anion vacancies' 0.2 eV; any level at which the 4f shell of Tm gains or loses an electron is missing, and so is any charge that needs one."}, "notes": ["Charges from +1 to −1 were calculated, in a supercell of 78 atoms whose images lie 10.0 Å apart. There, at one mean-value k-point, away from Γ, VASP relaxed twelve defect structures with PBEsol, and then, with r²SCAN, the best at each charge that the defect held. A relaxation stops, often at its first step in the second functional, once it is predicted to gain under 4 meV more in the first or 8 meV in the second, and that gain is counted. One that runs out of steps may have up to 50 meV left. The size correction (after Kumagai and Oba) uses a static permittivity of 12.1 to 17.7 by axis. Of two sites it is on the one that is lowest at a charge of +1, by 0.62 eV in PBEsol. Its other charges were started only there, and on another site its levels may differ.", "VASP then ran DD-RSH-CAM on three of the defect's structures and on the perfect cell, with the atoms held. Those are the states that were stable in r²SCAN or might become so, and the hybrid hasn't tested any other charge. The valence-band top is the perfect cell's highest level, moved by r²SCAN's step from its k-point to the true top, and the gap of 0.9 eV is DD-RSH-CAM's by our DFT code. These values leave out spin–orbit coupling, which hardly changes the ground state's gap. DD-RSH-CAM's share of exact exchange falls from 100% at short range to 8% at long range, which is the inverse of the crystal's electronic permittivity, and is half way between at 0.4 Å. Where a band edge is made of d levels whose shell isn't full, DD-RSH-CAM's gap can be far too wide: by 1 to 3 eV in the monoxides from MnO to NiO (Liu et al., 2020, J. Phys.: Condens. Matter 32, 015502). In our tests it is 0.7 eV too wide in TiO₂, whose shell is empty, and in LiCoO₂, whose cobalt has no moment, it is 6.5 eV where HSE06 gives 4.2."], "caution": "Some of these results are doubtful; see the notes after them.", "structure": {"cell": {"a": 10.36, "b": 14.264, "c": 3.327}, "sites": [["Ni", "2a", 0, 0, 0], ["Ni", "4g", 0.1484, 0.2681, 0], ["Ta", "4h", 0.1888, 0.8742, 0.5], ["S", "4g", 0.015, 0.8455, 0], ["S", "4g", 0.2122, -0.0002, 0], ["S", "4h", 0.0788, 0.3604, 0.5], ["S", "4h", 0.2321, 0.7086, 0.5]], "relaxed_in": "r²SCAN", "starting_structure": "a measured one from the Crystallography Open Database"}, "values": {"host_band_gap_eV": 0.9, "stable_charges": null, "transition_levels": null}, "ground_state": {"method": "r²SCAN", "program": "our DFT code", "energy_above_hull_meV_per_atom": 0, "magnetic_order": "none"}, "notes_on_the_results": {"notes": ["The defect seems to be neutral at every Fermi level, with no level found in the gap. No positive state was found to be stable in the gap. No negative state was found to be stable in the gap.", "Counting from the valence-band top, the study from r²SCAN's energies, in HSE06's gap of 1.1 eV, has (+1/0) at 1.07 eV. That puts (+1/0) 0.01 eV below HSE06's conduction-band bottom.", "At a charge of 0, with one unpaired electron and 44% of the atoms' spin on three Ni, it has 5 S at 2.53 to 2.70 Å, where Ni had 5 S at 2.24 to 2.34 Å, and lies 0.9 Å off the site, and 2 S atoms have moved 0.7 Å away from the defect's site.", "At a charge of 0, DD-RSH-CAM leaves a force of 1.2 eV/Å, net of any in the perfect cell, on an atom, so that state might gain up to some tenths of an eV by relaxing.", "At a charge of 0 the host's own atoms have taken moments in the hybrid, which the runs without spin lack. That can make it far too stable, so these levels and energies can't be trusted. The 4f electrons of Tm are held in the core, so any band edge, level or trapping that they would bring is left out. At a charge of −1 the extra electrons spread widely from each of the search's usual starting structures that settled in PBEsol, whose conduction band lies too low. So four distorted starting structures were relaxed again at a k-point where that band lies 0.37 eV higher. None gave a settled structure with those electrons localised in the gap. A DX centre isn't ruled out.", "In our runs such a defect very seldom keeps an odd electron at every Fermi level, so another stable charge and its level may well have been missed. Only the nearest neighbours are listed, so longer bonds may be left out.", "The remaining notes are on the crystal's structure and ground state.", "At its size, the gap in r²SCAN is typically 20 to 40% too narrow, by our tests, and can be under half the real one."]}, "run_times": {"this_property": ["Our DFT code, r²SCAN DFPT permittivity and Born charges with their ground state (26 atoms, 60 k-points, 144-point k-mesh for the density and further k-points of its own for the field's response): 4.7 min on 16 vCPUs (AMD EPYC).", "Our DFT code, RPA@r²SCAN dielectric matrix at one q-point with its ground state (26 atoms, 3 k-points, 2,051 empty bands, 150 eV screening cutoff): 2.3 min on 16 vCPUs (AMD EPYC).", "Our DFT code, DD-RSH-CAM single point, 2 runs (26 atoms, 32 k-points): 4.1 to 4.2 min each on 32 vCPUs (AMD EPYC).", "Our DFT code, DD-RSH-CAM's screened stand-in single point with band energies (26 atoms, 32 k-points, bands at 6 k-points): 6.5 min on 32 vCPUs (AMD EPYC).", "Our DFT code, HSE06 single point with band energies (26 atoms, 32 k-points, bands at 6 k-points): 5.5 min on 32 vCPUs (AMD EPYC).", "Our DFT code, HSE06 single point (26 atoms, 32 k-points): 3.2 min on 32 vCPUs (AMD EPYC).", "Our DFT code, r²SCAN single point with band energies (26 atoms, 40 k-points, bands at 4 k-points): 34 s on 4 vCPUs (AMD EPYC).", "Our DFT code, r²SCAN DFPT Γ-point phonons, permittivity and Born charges with their ground state (26 atoms, 60 k-points, 144-point k-mesh for the density and further k-points of its own for the field's response): 17 s on one H100 GPU.", "pydefect, finite-size charge corrections, 17 runs: 2 to 6 s each on 4 vCPUs, summing to 46 s.", "Its runs, timed or not, include those on the perfect crystal, and the semilocal search for the defect's structures."]}}